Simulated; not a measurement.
{"formula": "NbV2Sb", "space_group": "P4_2/mmc", "property": "altermagnetism and spin splitting", "method": {"name": "r²SCAN", "program": "dft", "known_error": "Its classing of a given order agreed with a second analysis for all 137 antiferromagnets in our tests, so it is as sure as the calculated order and structure."}, "notes": ["The values leave out spin–orbit coupling."], "caution": "The crystal's structure or ground state is in some doubt; see the notes after the results.", "structure": {"cell": {"a": 5.032, "c": 5.135}, "sites": [["Nb", "2e", 0, 0, 0.25], ["V", "4k", 0.2461, 0.5, 0.5], ["Sb", "2c", 0, 0.5, 0]], "relaxed_in": "r²SCAN", "starting_structure": "a calculated one from the Open Quantum Materials Database"}, "values": {"is_altermagnet": false, "largest_spin_moment_within_a_sphere_μB": 0.68}, "ground_state": {"method": "r²SCAN", "program": "dft", "energy_above_hull_meV_per_atom": 72, "magnetic_order": "antiferromagnetic", "kind_of_order_is_decided_in_this_method": false}, "notes_on_the_results": {"notes": ["In the calculated order, spins are opposed in all of the V–V pairs at 2.48 Å and in all at 2.55 Å. The real crystal's pattern can be another.", "It isn't an altermagnet, since an inversion takes one spin's atoms to the other's, which makes the two spins' bands the same at every k-point. None of the orders that were searched is one.", "The remaining notes are on the crystal's structure and ground state.", "The magnetic order is undecided, since the lowest states are too close to rank with confidence. DFT often gives a metal weak moments that the real one lacks, so this one's may not be real."]}}